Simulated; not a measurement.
{"formula": "CuCd2NpO6", "space_group": "C2/m", "property": "effective masses", "method": {"name": "r²SCAN without spin–orbit coupling or phonons, as the bare bands' conductivity masses, averaged over each edge's carriers at 300 K", "program": "The DFT code and BoltzTraP2 26.3.1"}, "notes": ["A carrier's mass is the harmonic mean over directions.", "The distance to the next band is the least at one k-point, among the states within 0.1 eV of the edge.", "The moments are held in their order, which a real crystal may have lost at 300 K. Another order, even of nearly the same energy, can halve or double a heavy mass.", "Values are capped at 50 mₑ. A heavier mass is only rough, and the interpolation's noise can make it far too light.", "In reality an actinide's 5f bands are much changed by spin–orbit coupling and by correlation, which are left out, so the figures for any edge that is made of them are only a rough guide.", "The remaining notes are on the crystal's structure and ground state.", "A partly filled 5f shell has several states in r²SCAN, and a calculation can end in one that is up to 0.1 eV per atom above the lowest, with another gap and another ranking of the magnetic orders.", "The ground state's moments on neptunium are the spins alone, without the orbital moments that spin–orbit coupling brings. The real moments on neptunium, and their order, may be quite different, or they may vanish.", "r²SCAN puts the filled 5f levels of neptunium too high and the empty ones too low, so the real gap may be much wider than r²SCAN's, as it was by 1.5 to 2 eV in our tests of three dioxides.", "r²SCAN can choose the wrong magnetic order, or give one to a crystal that really has none."], "caution": "Some of these results are doubtful; see the notes after them.", "values": {"electron_mass_mₑ": 2.7, "electron_masses_by_direction_mₑ": {"along c": 1.8, "along b": 1.8, "normal to the bc plane": "over 50"}, "electron_density_of_states_mass_mₑ": 4.1, "effective_density_of_conduction_states_at_300_K_per_cm3": 2.1e+20, "distance_to_the_next_conduction_band_of_its_spin_eV": 0.65, "hole_mass_mₑ": 3.9, "hole_masses_by_direction_mₑ": {"at 4° from c": 2.7, "along b": 3.2, "at 4° from the normal to the bc plane": 13}, "hole_density_of_states_mass_mₑ": 3.7, "effective_density_of_valence_states_at_300_K_per_cm3": 1.8e+20, "distance_to_the_next_valence_band_of_its_spin_eV": 0.43}, "structure": {"cell": {"a": 10.104, "b": 5.607, "c": 5.295, "beta": 118.81}, "sites": [["Cu", "2a", 0, 0, 0], ["Cd", "4i", 0.2519, 0, 0.8098], ["Np", "2d", 0, 0.5, 0.5], ["O", "4i", 0.2971, 0, 0.4504], ["O", "8j", 0.0766, 0.2378, 0.8386]], "relaxed_in": "r²SCAN", "starting_structure": "a calculated one from the Alexandria database"}, "ground_state": {"method": "r²SCAN", "program": "dft", "energy_above_hull_meV_per_atom": 26, "magnetic_order": "antiferromagnetic"}, "notes_on_the_results": {"notes": ["Electrons: 1.75 mₑ along c, 1.79 along b and 13000 normal to the bc plane, with a harmonic mean of 2.65. Their density-of-states mass, with all bands and valleys, is 4.13 mₑ. At the edge's own wavevector, the next band of its spin lies 0.79 eV higher. Among the states within 0.1 eV of the edge, that vertical distance falls to about 0.65 eV.", "HSE06 puts a band edge in another valley, so the masses may differ from these.", "The gap of these bands, 0.98 eV, is well under HSE06's, 2.86, so their edges may be other states than the real ones, or have other shapes.", "The magnetic cell is twice as large as the crystal's primitive cell. That folds the bands, so the next band can be the same one, brought from another wavevector."], "on_the_method": {"known_error": "We have no test on magnets or on bands as narrow as its holes', whose masses depend strongly on the functional, and whose real carriers often hop as small polarons."}}, "run_times": {"this_property": ["r²SCAN single point with band energies, 6 runs (20 atoms, 150 k-points, spin-polarised): from 56 s (bands at 1 k-point) to 2.2 min (bands at 320 k-points) on 16 vCPUs (Intel Xeon), summing to 9.2 min.", "BoltzTraP2, band interpolation and Boltzmann transport (20 atoms, 4 bands, 456 irreducible k-points): 4 s on 4 vCPUs (Intel Xeon).", "Together these used 2.5 vCPU-hours."]}}